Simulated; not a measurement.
{"formula": "Ba2SrAu", "space_group": "R3m", "property": "Bader charges", "method": {"name": "r²SCAN, with Bader's analysis of the density", "program": "our DFT code", "known_error": "In our tests on over 100 crystals, our DFT code's and VASP's mean charges of an element differed by 0.01 e in the median, and by about 0.3 e at most, in perchlorates, where our DFT code's match a calculation with all the electrons."}, "notes": ["Sites are numbered by element in the order of the structure's list, and are given only where an element's atoms differ by 0.05 e or more.", "A Bader charge is not an oxidation state: in a salt it's usually smaller, and in an alloy it also counts how the atoms share the space.", "Our own script averages the atoms' charges, and gives any maximum of the density on a bond between two like atoms of a non-metal or metalloid to those atoms.", "The values leave out spin–orbit coupling.", "The remaining notes are on the crystal's structure and ground state.", "r²SCAN can give a metal moments that are too large, or that the real one lacks, and can choose the wrong order."], "caution": "Some of these results are doubtful; see the notes after them.", "values": {"mean_charges_e": null}, "structure": {"cell": {"a": 4.611, "c": 33.555}, "sites": [["Ba", "3a", 0, 0, 0], ["Ba", "3a", 0, 0, 0.2163], ["Sr", "3a", 0, 0, 0.439], ["Au", "3a", 0, 0, 0.7222]], "relaxed_in": "r²SCAN", "starting_structure": "a calculated one from the Alexandria database"}, "ground_state": {"method": "r²SCAN", "program": "our DFT code", "energy_above_hull_meV_per_atom": 39, "magnetic_order": "ferromagnetic"}, "notes_on_the_results": {"notes": ["A run for this analysis departs from the ground state's: a moment differs by 0.74 μB. So one of the two isn't converged, or they are in different states. For that reason its figures, which follow, don't count as the crystal's values.", "Bader charges, in e, as each element's mean: Ba +0.45, Sr +0.86 and Au −1.77.", "Where an element's atoms differ, their charges by site are: Ba1 +0.87 and Ba2 +0.04.", "The atoms' regions have mean volumes, in Å³, of: Ba 57.9, Sr 39.1 and Au 51.1.", "The remaining notes are on the crystal's structure and ground state.", "Another structure of this formula, one from Alexandria in space group Pnna, lies 27 meV per atom below the crystal."]}, "run_times": {"this_property": ["Our DFT code, r²SCAN single point with Bader charges, 2 runs (4 atoms, 1,600 k-points, spin-polarised): 4.5 to 7.7 min each on 16 vCPUs (Intel Xeon)."]}}